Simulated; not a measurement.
{"formula": "Ag2Rh3O8", "space_group": "C2/m", "property": "altermagnetism and spin splitting", "method": {"name": "r²SCAN", "program": "dft", "known_error": "Its classing of a given order agreed with a second analysis for all 137 antiferromagnets in our tests, so it is as sure as the calculated order and structure."}, "notes": ["These values belong to the calculated collinear order, which may well not be the real one, and another order would have others.", "The remaining notes are on the crystal's structure and ground state.", "Without a U, r²SCAN can turn an insulating oxide or halide with moments into a metal.", "r²SCAN can give a metal moments that are too large, or that the real one lacks, and can choose the wrong order."], "caution": "The crystal's structure or ground state is in some doubt; see the notes after the results.", "structure": {"cell": {"a": 10.346, "b": 6.093, "c": 5.239, "beta": 102.54}, "sites": [["Ag", "4i", 0.2941, 0, 0.9123], ["Rh", "2a", 0, 0, 0], ["Rh", "4h", 0, 0.2559, 0.5], ["O", "4i", 0.0947, 0, 0.3754], ["O", "4i", 0.3929, 0, 0.5733], ["O", "8j", 0.1057, 0.2224, 0.8566]], "relaxed_in": "r²SCAN", "starting_structure": "a calculated one from the Alexandria database"}, "values": {"is_altermagnet": false, "largest_spin_moment_within_a_sphere_μB": 0.48}, "ground_state": {"method": "r²SCAN", "program": "dft", "energy_above_hull_meV_per_atom": 95, "magnetic_order": "antiferromagnetic"}, "notes_on_the_results": {"notes": ["In the calculated order, spins are parallel out to 5.17 Å, and opposed in all of the Rh2–Rh2 pairs at 5.24 Å and in none at 6.00 Å. An element's sites are numbered as they come in the structure. The real crystal's pattern can be another.", "It isn't an altermagnet, since a translation takes one spin's atoms to the other's, which makes the two spins' bands the same at every k-point. None of the orders that were searched is one.", "The remaining notes are on the crystal's structure and ground state.", "The ground state leaves out spin–orbit coupling, which is strong on Rh, and can change or remove the moments, and with them the order and any gap."]}}